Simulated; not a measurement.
{"series": "the step X–H → bare X + H in a nearby bond (X is the site's own atom), at the dangling bonds in a stack of Al₂O₃ on cation-terminated In₀.₅Ga₀.₅As(001)", "what_changes": "the site", "about": "These values are gathered from the members' own records, and the series may have further members that aren't given here. A pair of members is compared in the methods that have both. The methods disagree on it if two put it in opposite orders, each by more than any stated margin, and it's otherwise too close to tell if one is within that margin. Signs are counted likewise. A percentage is null where the mean size is within the margin. Agreement between methods doesn't show that they're right.", "quantities": [{"quantity": "the barrier from the start, in eV", "methods_and_checks": ["Plane-wave PAW DFT, with waves that fade out about a cutoff of 510 eV and end at 561, the one k-point (¼, ¼, ¼) and 0.01 eV of Gaussian smearing. A learned potential proposed each route, and r²SCAN and HSE06 each relaxed its ends and its elastic band, unless a member's note says otherwise. The other hybrids are single points on HSE06's path, and the other functionals on r²SCAN's. Each member has its own lowest route, so the partner atoms can differ, as well as what the series changes. A route has a start and an end. Each is this route's own local minimum, with the reactants or the products side by side, and their lowest form can lie well under it. Against 10 measured activation energies of H₂'s reaction with dangling bonds and of the H's loss, with zero-point terms, HSE06 was 0.35 eV off on average (16% of their size). That missed our marks, but beat predicting no change between like cases. The others' mean misses were: HISS 0.36 eV (17%), r²SCAN 0.39 eV (18%). At the Si and Ge of a channel, its barriers counted from H₂ in the gas were on average 0.33 eV too low (21%), and its energies to free an H atom 0.48 eV too high (18%). Some of the measured barriers count from H₂ dissolved in the oxide, which could move that first error by 0.1 eV (6%) either way. Those are all in Si, SiGe, SiC or SiO₂, and no other material's, passivant's or step's energy was checked. On Al₂O₃ on cation-terminated In₀.₅Ga₀.₅As(001): The disorder of so small a cell leaves a built-in field of about 0.5 V/nm in the film, in HSE06, which shifts its levels with depth."], "members": [{"member": "a dangling bond on Ga, backed by two As and one O, at H114, 0.5 Å into the In₀.₅Ga₀.₅As from interface 1, the upper cation-terminated (001) face of In₀.₅Ga₀.₅As under Al₂O₃", "note": "In HSE06 and r²SCAN H263 ends on As94 alone, and not midway in a bond. In r²SCAN another route's end, with the products placed otherwise, lies 0.18 eV under this one's, so the barrier from there is that much higher. The two paths differ in whether As93–Ga102 changes, so some of the functionals' spread may come from that.", "HSE06": 1.77, "HISS": 1.97, "r²SCAN": 1.67, "RPBE": 1.53}, {"member": "a dangling bond on Ga, backed by two As and one O, at H122, 0.5 Å into the In₀.₅Ga₀.₅As from interface 2, the lower cation-terminated (001) face of In₀.₅Ga₀.₅As under Al₂O₃", "note": "In HSE06 and r²SCAN H263 ends on As10 alone, and not midway in a bond. In r²SCAN another route's end, with the products placed otherwise, lies 0.18 eV under this one's, so the barrier from there is that much higher.", "HSE06": 1.17, "HISS": 1.39, "r²SCAN": 1.07, "RPBE": 0.95}], "agreement": {"margin": 0.05, "all methods": {"on_each_member's_sign": {"agree": 2, "disagree": 0}, "on_each_pair's_order": {"agree": 1, "disagree": 0}}, "HISS against HSE06": {"on_each_member's_sign": {"agree": 2, "disagree": 0}, "on_each_pair's_order": {"agree": 1, "disagree": 0}, "mean_difference": 0.21, "mean_absolute_difference_as_percent_of_the_mean_size": 14.3, "mean_absolute_difference_in_changes_between_members_as_percent_of_their_mean_size": 3.3}, "r²SCAN against HSE06": {"on_each_member's_sign": {"agree": 2, "disagree": 0}, "on_each_pair's_order": {"agree": 1, "disagree": 0}, "mean_difference": -0.1, "mean_absolute_difference_as_percent_of_the_mean_size": 6.8, "mean_absolute_difference_in_changes_between_members_as_percent_of_their_mean_size": 0.0}, "RPBE against HSE06": {"on_each_member's_sign": {"agree": 2, "disagree": 0}, "on_each_pair's_order": {"agree": 1, "disagree": 0}, "mean_difference": -0.23, "mean_absolute_difference_as_percent_of_the_mean_size": 15.6, "mean_absolute_difference_in_changes_between_members_as_percent_of_their_mean_size": 3.3}}}, {"quantity": "the reverse barrier, in eV", "methods_and_checks": ["Plane-wave PAW DFT, with waves that fade out about a cutoff of 510 eV and end at 561, the one k-point (¼, ¼, ¼) and 0.01 eV of Gaussian smearing. A learned potential proposed each route, and r²SCAN and HSE06 each relaxed its ends and its elastic band, unless a member's note says otherwise. The other hybrids are single points on HSE06's path, and the other functionals on r²SCAN's. Each member has its own lowest route, so the partner atoms can differ, as well as what the series changes. A route has a start and an end. Each is this route's own local minimum, with the reactants or the products side by side, and their lowest form can lie well under it. Against 10 measured activation energies of H₂'s reaction with dangling bonds and of the H's loss, with zero-point terms, HSE06 was 0.35 eV off on average (16% of their size). That missed our marks, but beat predicting no change between like cases. The others' mean misses were: HISS 0.36 eV (17%), r²SCAN 0.39 eV (18%). At the Si and Ge of a channel, its barriers counted from H₂ in the gas were on average 0.33 eV too low (21%), and its energies to free an H atom 0.48 eV too high (18%). Some of the measured barriers count from H₂ dissolved in the oxide, which could move that first error by 0.1 eV (6%) either way. Those are all in Si, SiGe, SiC or SiO₂, and no other material's, passivant's or step's energy was checked. On Al₂O₃ on cation-terminated In₀.₅Ga₀.₅As(001): The disorder of so small a cell leaves a built-in field of about 0.5 V/nm in the film, in HSE06, which shifts its levels with depth."], "members": [{"member": "a dangling bond on Ga, backed by two As and one O, at H114, 0.5 Å into the In₀.₅Ga₀.₅As from interface 1, the upper cation-terminated (001) face of In₀.₅Ga₀.₅As under Al₂O₃", "note": "In HSE06 and r²SCAN H263 ends on As94 alone, and not midway in a bond. In r²SCAN another route's end, with the products placed otherwise, lies 0.18 eV under this one's, so the barrier from there is that much higher. The two paths differ in whether As93–Ga102 changes, so some of the functionals' spread may come from that.", "HSE06": 0.46, "HISS": 0.51, "r²SCAN": 0.35, "RPBE": 0.37}, {"member": "a dangling bond on Ga, backed by two As and one O, at H122, 0.5 Å into the In₀.₅Ga₀.₅As from interface 2, the lower cation-terminated (001) face of In₀.₅Ga₀.₅As under Al₂O₃", "note": "In HSE06 and r²SCAN H263 ends on As10 alone, and not midway in a bond. In r²SCAN another route's end, with the products placed otherwise, lies 0.18 eV under this one's, so the barrier from there is that much higher.", "HSE06": 0.31, "HISS": 0.41, "r²SCAN": 0.24, "RPBE": 0.22}], "agreement": {"margin": 0.05, "all methods": {"on_each_member's_sign": {"agree": 2, "disagree": 0}, "on_each_pair's_order": {"agree": 1, "disagree": 0}}, "HISS against HSE06": {"on_each_member's_sign": {"agree": 2, "disagree": 0}, "on_each_pair's_order": {"agree": 1, "disagree": 0}, "mean_difference": 0.075, "mean_absolute_difference_as_percent_of_the_mean_size": 19.5, "mean_absolute_difference_in_changes_between_members_as_percent_of_their_mean_size": 33.3}, "r²SCAN against HSE06": {"on_each_member's_sign": {"agree": 2, "disagree": 0}, "on_each_pair's_order": {"agree": 1, "disagree": 0}, "mean_difference": -0.09, "mean_absolute_difference_as_percent_of_the_mean_size": 23.4, "mean_absolute_difference_in_changes_between_members_as_percent_of_their_mean_size": 26.7}, "RPBE against HSE06": {"on_each_member's_sign": {"agree": 2, "disagree": 0}, "on_each_pair's_order": {"agree": 1, "disagree": 0}, "mean_difference": -0.09, "mean_absolute_difference_as_percent_of_the_mean_size": 23.4, "mean_absolute_difference_in_changes_between_members_as_percent_of_their_mean_size": 0.0}}}, {"quantity": "the reaction energy, in eV", "methods_and_checks": ["Plane-wave PAW DFT, with waves that fade out about a cutoff of 510 eV and end at 561, the one k-point (¼, ¼, ¼) and 0.01 eV of Gaussian smearing. A learned potential proposed each route, and r²SCAN and HSE06 each relaxed its ends and its elastic band, unless a member's note says otherwise. The other hybrids are single points on HSE06's path, and the other functionals on r²SCAN's. Each member has its own lowest route, so the partner atoms can differ, as well as what the series changes. A route has a start and an end. Each is this route's own local minimum, with the reactants or the products side by side, and their lowest form can lie well under it. Against 10 measured activation energies of H₂'s reaction with dangling bonds and of the H's loss, with zero-point terms, HSE06 was 0.35 eV off on average (16% of their size). That missed our marks, but beat predicting no change between like cases. The others' mean misses were: HISS 0.36 eV (17%), r²SCAN 0.39 eV (18%). At the Si and Ge of a channel, its barriers counted from H₂ in the gas were on average 0.33 eV too low (21%), and its energies to free an H atom 0.48 eV too high (18%). Some of the measured barriers count from H₂ dissolved in the oxide, which could move that first error by 0.1 eV (6%) either way. Those are all in Si, SiGe, SiC or SiO₂, and no other material's, passivant's or step's energy was checked. On Al₂O₃ on cation-terminated In₀.₅Ga₀.₅As(001): The disorder of so small a cell leaves a built-in field of about 0.5 V/nm in the film, in HSE06, which shifts its levels with depth."], "members": [{"member": "a dangling bond on Ga, backed by two As and one O, at H114, 0.5 Å into the In₀.₅Ga₀.₅As from interface 1, the upper cation-terminated (001) face of In₀.₅Ga₀.₅As under Al₂O₃", "note": "In HSE06 and r²SCAN H263 ends on As94 alone, and not midway in a bond. In r²SCAN another route's end, with the products placed otherwise, lies 0.18 eV under this one's, so the barrier from there is that much higher. The two paths differ in whether As93–Ga102 changes, so some of the functionals' spread may come from that.", "HSE06": 1.32, "HISS": 1.45, "r²SCAN": 1.33, "RPBE": 1.16}, {"member": "a dangling bond on Ga, backed by two As and one O, at H122, 0.5 Å into the In₀.₅Ga₀.₅As from interface 2, the lower cation-terminated (001) face of In₀.₅Ga₀.₅As under Al₂O₃", "note": "In HSE06 and r²SCAN H263 ends on As10 alone, and not midway in a bond. In r²SCAN another route's end, with the products placed otherwise, lies 0.18 eV under this one's, so the barrier from there is that much higher.", "HSE06": 0.85, "HISS": 0.98, "r²SCAN": 0.83, "RPBE": 0.73}], "agreement": {"margin": 0.05, "all methods": {"on_each_member's_sign": {"agree": 2, "disagree": 0}, "on_each_pair's_order": {"agree": 1, "disagree": 0}}, "HISS against HSE06": {"on_each_member's_sign": {"agree": 2, "disagree": 0}, "on_each_pair's_order": {"agree": 1, "disagree": 0}, "mean_difference": 0.13, "mean_absolute_difference_as_percent_of_the_mean_size": 12.0, "mean_absolute_difference_in_changes_between_members_as_percent_of_their_mean_size": 0.0}, "r²SCAN against HSE06": {"on_each_member's_sign": {"agree": 2, "disagree": 0}, "on_each_pair's_order": {"agree": 1, "disagree": 0}, "mean_difference": -0.005, "mean_absolute_difference_as_percent_of_the_mean_size": 1.4, "mean_absolute_difference_in_changes_between_members_as_percent_of_their_mean_size": 6.4}, "RPBE against HSE06": {"on_each_member's_sign": {"agree": 2, "disagree": 0}, "on_each_pair's_order": {"agree": 1, "disagree": 0}, "mean_difference": -0.14, "mean_absolute_difference_as_percent_of_the_mean_size": 12.9, "mean_absolute_difference_in_changes_between_members_as_percent_of_their_mean_size": 8.5}}}, {"quantity": "the top's height over the separated reactants, with the site neutral, any molecule in the gas and any carrier at the band edge of In₀.₅Ga₀.₅As, in eV", "methods_and_checks": ["Plane-wave PAW DFT, with waves that fade out about a cutoff of 510 eV and end at 561, the one k-point (¼, ¼, ¼) and 0.01 eV of Gaussian smearing. A learned potential proposed each route, and r²SCAN and HSE06 each relaxed its ends and its elastic band, unless a member's note says otherwise. The other hybrids are single points on HSE06's path, and the other functionals on r²SCAN's. Each member has its own lowest route, so the partner atoms can differ, as well as what the series changes. A route has a start and an end. Each is this route's own local minimum, with the reactants or the products side by side, and their lowest form can lie well under it. Against 10 measured activation energies of H₂'s reaction with dangling bonds and of the H's loss, with zero-point terms, HSE06 was 0.35 eV off on average (16% of their size). That missed our marks, but beat predicting no change between like cases. The others' mean misses were: HISS 0.36 eV (17%), r²SCAN 0.39 eV (18%). At the Si and Ge of a channel, its barriers counted from H₂ in the gas were on average 0.33 eV too low (21%), and its energies to free an H atom 0.48 eV too high (18%). Some of the measured barriers count from H₂ dissolved in the oxide, which could move that first error by 0.1 eV (6%) either way. Those are all in Si, SiGe, SiC or SiO₂, and no other material's, passivant's or step's energy was checked. On Al₂O₃ on cation-terminated In₀.₅Ga₀.₅As(001): The disorder of so small a cell leaves a built-in field of about 0.5 V/nm in the film, in HSE06, which shifts its levels with depth."], "members": [{"member": "a dangling bond on Ga, backed by two As and one O, at H114, 0.5 Å into the In₀.₅Ga₀.₅As from interface 1, the upper cation-terminated (001) face of In₀.₅Ga₀.₅As under Al₂O₃", "note": "In HSE06 and r²SCAN H263 ends on As94 alone, and not midway in a bond. In r²SCAN another route's end, with the products placed otherwise, lies 0.18 eV under this one's, so the barrier from there is that much higher. The two paths differ in whether As93–Ga102 changes, so some of the functionals' spread may come from that.", "HSE06": 1.77, "HISS": 1.97, "r²SCAN": 1.67, "RPBE": 1.53}, {"member": "a dangling bond on Ga, backed by two As and one O, at H122, 0.5 Å into the In₀.₅Ga₀.₅As from interface 2, the lower cation-terminated (001) face of In₀.₅Ga₀.₅As under Al₂O₃", "note": "In HSE06 and r²SCAN H263 ends on As10 alone, and not midway in a bond. In r²SCAN another route's end, with the products placed otherwise, lies 0.18 eV under this one's, so the barrier from there is that much higher.", "HSE06": 1.17, "HISS": 1.39, "r²SCAN": 1.07, "RPBE": 0.95}], "agreement": {"margin": 0.05, "all methods": {"on_each_member's_sign": {"agree": 2, "disagree": 0}, "on_each_pair's_order": {"agree": 1, "disagree": 0}}, "HISS against HSE06": {"on_each_member's_sign": {"agree": 2, "disagree": 0}, "on_each_pair's_order": {"agree": 1, "disagree": 0}, "mean_difference": 0.21, "mean_absolute_difference_as_percent_of_the_mean_size": 14.3, "mean_absolute_difference_in_changes_between_members_as_percent_of_their_mean_size": 3.3}, "r²SCAN against HSE06": {"on_each_member's_sign": {"agree": 2, "disagree": 0}, "on_each_pair's_order": {"agree": 1, "disagree": 0}, "mean_difference": -0.1, "mean_absolute_difference_as_percent_of_the_mean_size": 6.8, "mean_absolute_difference_in_changes_between_members_as_percent_of_their_mean_size": 0.0}, "RPBE against HSE06": {"on_each_member's_sign": {"agree": 2, "disagree": 0}, "on_each_pair's_order": {"agree": 1, "disagree": 0}, "mean_difference": -0.23, "mean_absolute_difference_as_percent_of_the_mean_size": 15.6, "mean_absolute_difference_in_changes_between_members_as_percent_of_their_mean_size": 3.3}}}]}